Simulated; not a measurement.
{"formula": "LiInP2O7", "space_group": "P2_1", "property": "dielectric response", "method": {"name": "r²SCAN perturbation theory, at 0 K", "program": "dft", "known_error": "In our tests against measurements, in r²SCAN, electronic permittivities of main-group and closed-shell compounds were typically 4% too high (65 crystals), and static ones under 20 were 4% off (85, mostly measured at room temperature)."}, "notes": ["The indices and the reflectance, at normal incidence, hold well below the gap and above the vibrations, and the polarisability is by Clausius and Mossotti's relation. A single permittivity is a mean over directions, and the single index and the reflectance follow from the mean electronic permittivity. The principal indices are listed lowest first, and the birefringence is their spread.", "Tensors have x along a and y in the plane of a and b, and a Born tensor is that of the atom at its site's listed position, with a row for each direction of the field. An element's sites are numbered in the structure's order.", "The listed frequencies are harmonic, at Γ and transverse, with each degenerate set given once. Stability away from Γ wasn't calculated.", "The static permittivity is for a cell that keeps its shape, so it leaves out any part from a piezoelectric strain.", "The remaining notes are on the crystal's structure and ground state.", "The gap in r²SCAN is typically 20 to 30% too narrow, by our tests."], "values": {"static_permittivity": 6.1, "electronic_permittivity": 2.6, "ionic_permittivity": 3.51, "refractive_index": 1.61, "principal_refractive_indices": [1.602, 1.611, 1.619], "birefringence": 0.017, "reflectance_below_the_gap": 0.055, "electronic_polarisability_Å3_per_formula_unit": 11.5, "static_permittivity_tensor": [[6.31, 0, -0.27], [0, 5.48, 0], [-0.27, 0, 6.51]], "electronic_permittivity_tensor": [[2.62, 0, -0.01], [0, 2.6, 0], [-0.01, 0, 2.57]], "born_charges_e": [{"site": "Li", "mean": 1.11, "tensor": [[1.05, 0.02, -0.01], [-0.07, 1.12, 0.11], [-0.04, 0.11, 1.17]]}, {"site": "In", "mean": 3.43, "tensor": [[3.6, -0.24, -0.13], [0.39, 3.56, 0.13], [-0.13, -0.11, 3.12]]}, {"site": "P1", "mean": 3.6, "tensor": [[3.62, -0.15, -0.11], [0.39, 3.3, -0.61], [0.09, -0.09, 3.87]]}, {"site": "P2", "mean": 3.57, "tensor": [[3.68, -0.15, 0.08], [0.27, 3.47, -0.6], [-0.08, -0.55, 3.55]]}, {"site": "O1", "mean": -1.62, "tensor": [[-2.38, 0.47, 0.49], [0.56, -1.29, -0.32], [0.37, -0.2, -1.18]]}, {"site": "O2", "mean": -1.75, "tensor": [[-1.11, -0.12, 0.23], [-0.25, -1.72, 0.88], [0.3, 0.89, -2.43]]}, {"site": "O3", "mean": -1.68, "tensor": [[-1.78, 0.63, -0.34], [0.6, -1.93, 0.25], [-0.42, 0.39, -1.32]]}, {"site": "O4", "mean": -1.65, "tensor": [[-1.56, -0.57, -0.02], [-0.65, -2.1, 0.24], [0.03, 0.35, -1.29]]}, {"site": "O5", "mean": -1.58, "tensor": [[-1.74, 0.64, -0.22], [0.58, -1.73, 0.22], [-0.27, 0.18, -1.28]]}, {"site": "O6", "mean": -1.68, "tensor": [[-2.17, 0.12, 0.69], [0.31, -1.39, -0.37], [0.79, -0.25, -1.49]]}, {"site": "O7", "mean": -1.74, "tensor": [[-1.22, -0.25, -0.66], [-0.27, -1.29, -0.59], [-0.65, -0.58, -2.71]]}], "infrared_active_frequencies_cm-1": [87, 104, 113, 122, 129, 144, 145, 159, 161, 162, 164, 175, 184, 207, 208, 248, 255, 259, 284, 301, 310, 314, 323, 325, 344, 363, 367, 377, 383, 400, 419, 419, 434, 450, 455, 505, 510, 523, 530, 538, 540, 548, 557, 572, 592, 604, 623, 741, 758, 926, 944, 1018, 1024, 1065, 1071, 1072, 1088, 1089, 1102, 1121, 1127, 1133, 1206], "permittivity_that_each_adds": [0.01, 0.12, 0.02, 0.0, 0.22, 0.09, 0.01, 0.17, 0.07, 0.15, 0.03, 0.05, 0.2, 0.03, 0.16, 0.0, 0.02, 0.04, 0.23, 0.09, 0.08, 0.03, 0.0, 0.25, 0.21, 0.09, 0.02, 0.0, 0.01, 0.0, 0.03, 0.01, 0.02, 0.09, 0.0, 0.01, 0.02, 0.02, 0.0, 0.11, 0.0, 0.0, 0.08, 0.03, 0.08, 0.01, 0.0, 0.02, 0.0, 0.16, 0.01, 0.0, 0.0, 0.05, 0.0, 0.01, 0.05, 0.03, 0.06, 0.04, 0.13, 0.02, 0.01], "other_optical_frequencies_cm-1": [], "highest_polar_longitudinal_frequency_cm-1": 1247}, "structure": {"cell": {"a": 4.915, "b": 8.461, "c": 7.098, "beta": 109.65}, "sites": [["Li", "2a", 0.1883, 0, 0.1676], ["In", "2a", 0.2165, 0.3579, 0.2326], ["P", "2a", 0.2012, 0.0706, 0.5776], ["P", "2a", 0.4039, 0.6771, 0.0314], ["O", "2a", 0.0682, 0.5444, 0.3697], ["O", "2a", 0.1377, 0.1524, 0.3766], ["O", "2a", 0.2101, 0.8226, 0.9934], ["O", "2a", 0.2336, 0.5234, 0.0047], ["O", "2a", 0.3658, 0.9183, 0.5802], ["O", "2a", 0.3915, 0.1751, 0.0885], ["O", "2a", 0.4051, 0.1939, 0.7365]], "relaxed_in": "r²SCAN", "starting_structure": "a calculated one from the Materials Project"}, "ground_state": {"method": "r²SCAN", "program": "dft", "energy_above_hull_meV_per_atom": 0, "magnetic_order": "none"}, "notes_on_the_results": {"notes": ["Of the 3.51 that the ions add to the mean permittivity, 0.25 comes from the vibration at 325 cm⁻¹ (kinetic energy 66% O, 13% P and 12% In). The lowest vibration that adds 0.1 or more is at 104 cm⁻¹ (85% O), and adds 0.12. The polar vibrations' mean frequency, weighted by what each adds and taken over inverse squares, is 221 cm⁻¹.", "The lowest optical vibration's kinetic energy is 50% O, 24% In and 23% P, and the highest one's 59% O and 41% P."]}, "run_times": {"this_property": ["r²SCAN DFPT Γ-point phonons, permittivity and Born charges with their ground state (22 atoms, 40 k-points, further k-points of its own for the field's response): 58 s on 16 vCPUs (AMD EPYC)."]}}